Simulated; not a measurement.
{"formula": "Au8Sn2Si", "space_group": "C2/m", "property": "band gap", "method": {"name": "HSE06, without phonons or spin–orbit coupling", "program": "dft", "known_error": "In our tests HSE06 closed several narrow gaps, of up to 0.3 eV, and an optical one of 0.75 eV. A zero can also be false where the real crystal has a lower symmetry."}, "values": {"band_gap_eV": 0.0, "band_gap_with_spin_orbit_eV": null}, "structure": {"cell": {"a": 18.243, "b": 4.2, "c": 5.58, "beta": 93.96}, "sites": [["Au", "4i", 0.0752, 0, 0.6229], ["Au", "4i", 0.1329, 0, 0.1323], ["Au", "4i", 0.2588, 0, 0.8298], ["Au", "4i", 0.4701, 0, 0.746], ["Sn", "4i", 0.323, 0, 0.4008], ["Si", "2a", 0, 0, 0]], "relaxed_in": "r²SCAN", "starting_structure": "a calculated one from the Alexandria database"}, "ground_state": {"method": "r²SCAN", "program": "dft", "energy_above_hull_meV_per_atom": 46, "band_gap_eV": 0.0, "band_gap_with_spin_orbit_eV": 0.0, "magnetic_order": "none"}, "notes_on_the_results": {"notes": ["HSE06 with spin–orbit coupling wasn't run, since so plain a metal would have no gap with it either."]}, "run_times": {"this_property": ["HSE06 single point with band energies (11 atoms, 100 k-points, bands at 12 k-points): 28 s on 16 vCPUs (AMD EPYC)."]}}